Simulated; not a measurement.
{"formula": "Ba5Sr2Ca2", "space_group": "P-3m1", "property": "Bader charges", "method": {"name": "r²SCAN, with Bader's analysis of the density", "program": "our DFT code", "known_error": "In our tests on over 100 crystals, our DFT code's and VASP's mean charges of an element differed by 0.01 e in the median, and by about 0.3 e at most, in perchlorates, where our DFT code's match a calculation with all the electrons."}, "notes": ["Sites are numbered by element in the order of the structure's list, and are given only where an element's atoms differ by 0.05 e or more.", "A Bader charge is not an oxidation state: in a salt it's usually smaller, and in an alloy it also counts how the atoms share the space.", "Our own script averages the atoms' charges, and gives any maximum of the density on a bond between two like atoms of a non-metal or metalloid to those atoms."], "caution": "Some of these results are doubtful; see the notes after them.", "structure": {"cell": {"a": 6.861, "c": 12.583}, "sites": [["Ba", "1a", 0, 0, 0], ["Ba", "2c", 0, 0, 0.3407], ["Ba", "2d", "1/3", "2/3", 0.2342], ["Sr", "2d", "1/3", "2/3", 0.8849], ["Ca", "2d", "1/3", "2/3", 0.555]], "relaxed_in": "r²SCAN", "starting_structure": "a calculated one from the Alexandria database"}, "values": {"mean_charges_e": null}, "ground_state": {"method": "r²SCAN", "program": "our DFT code", "energy_above_hull_meV_per_atom": 24, "magnetic_order": "ferrimagnetic", "kind_of_order_is_decided_in_this_method": false}, "notes_on_the_results": {"notes": ["A run for this analysis departs from the ground state's: a moment differs by 0.17 μB. So one of the two isn't converged, or they are in different states. For that reason its figures, which follow, don't count as the crystal's values.", "Bader charges, in e, as each element's mean: Ba +0.28, Sr −0.17 and Ca −0.54.", "Where an element's atoms differ, their charges by site are: Ba1 +0.21, Ba2 +0.22 to +0.33, Ba3 +0.32, Sr −0.20 to −0.14 and Ca −0.59 to −0.49.", "The atoms' regions have mean volumes, in Å³, of: Ba 53.9, Sr 60.2 and Ca 61.6.", "The remaining notes are on the crystal's structure and ground state.", "The magnetic order is undecided, since the runs disagree on how the lowest states rank. DFT often gives a metal weak moments that the real one lacks, so this one's may not be real.", "Relaxing the crystal in its magnetic order failed or led to another order, so its structure is not its own minimum."]}, "run_times": {"this_property": ["Our DFT code, r²SCAN single point with Bader charges, with its SCF unconverged (36 atoms, 48 k-points, spin-polarised): 51 min on 16 vCPUs (AMD EPYC).", "Our DFT code, r²SCAN single point with Bader charges (36 atoms, 48 k-points, spin-polarised): 3.2 h on 32 vCPUs (Intel Xeon).", "Together these used 115 vCPU-hours."]}}